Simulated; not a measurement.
{"formula": "VFe4Ga", "space_group": "C2/m", "property": "electric field gradients and quadrupole couplings", "method": {"name": "r²SCAN", "program": "dft", "known_error": "In our tests on 74 crystals, none a known magnet or with a U, 83 quadrupole couplings lay typically 10% from the measured ones, but small ones can be far off, and in four salts with nearly degenerate d orbitals Fe's Mössbauer splittings were mostly 1.6 to 3 times too large."}, "notes": ["The gradients are for atoms at rest. Vzz is the tensor's principal value of largest size. A coupling is the size of eQVzz/h, for the isotope's tabulated quadrupole moment Q (Stone, IAEA, INDC(NDS)-0833, 2021). A site's number counts its element's sites in the structure's order.", "The gradients are those of the magnetic state, whose order, uneven filling of the orbitals or slight distortion can give a site a gradient or an asymmetry that the structure's symmetry forbids. Where it makes a site's atoms differ, the largest is given. An NQR line leaves out the hyperfine field of that order, which would split it.", "The remaining notes are on the crystal's structure and ground state.", "r²SCAN puts the magnetic metals Cr, Fe and Co too low in energy beside many of their compounds, so one that has been made can seem unstable, most of all where that element is among its competing phases.", "r²SCAN can give a metal moments that are too large, or that the real one lacks, and can choose the wrong order."], "caution": "Some of these results are doubtful; see the notes after them.", "structure": {"cell": {"a": 8.955, "b": 2.951, "c": 5.895, "beta": 108.7}, "sites": [["V", "2a", 0, 0, 0], ["Fe", "4i", 0.3259, 0, 0.6697], ["Fe", "4i", 0.3322, 0, 0.1615], ["Ga", "2c", 0, 0, 0.5]], "relaxed_in": "r²SCAN", "starting_structure": "a calculated one from the Alexandria database"}, "values": {"sites": {"V": {"Vzz_1e21_V_per_m2": 1.29, "asymmetry": 0.22, "isotope": "51V", "quadrupole_coupling_size_MHz": 1.62, "highest_NQR_line_MHz": 0.344}, "Fe1": {"Vzz_1e21_V_per_m2": -1.17, "asymmetry": 0.88}, "Fe2": {"Vzz_1e21_V_per_m2": -1.61, "asymmetry": 0.31}, "Ga": {"Vzz_1e21_V_per_m2": 3.76, "asymmetry": 0.27, "Vzz_axis": "along b", "isotope": "69Ga", "quadrupole_coupling_size_MHz": 15.5, "highest_NQR_line_MHz": 7.86}}}, "ground_state": {"method": "r²SCAN", "program": "dft", "energy_above_hull_meV_per_atom": 46, "magnetic_order": "ferrimagnetic"}, "notes_on_the_results": {"notes": ["By Löwdin's projections, Ga's p orbital along the axis of Vzz holds 0.85 electrons, and the two across it 1.05 each on average. These counts move charge from anions to cations, so they compare only between sites with like neighbours, and to about 0.03 electron. In our tests an imbalance of under 0.2 electron followed the gradient poorly.", "At V, Fe1 and Fe2, a coarser mesh of k-points may change the gradient by up to a quarter, or by 0.04 × 10²¹ V/m² where it is small.", "Where the asymmetry is near 1, Vzz's sign and axis say little."]}, "run_times": {"this_property": ["r²SCAN single point with electric field gradients, 2 runs (6 atoms, spin-polarised): 53 s (2,940 k-points) and 1.8 min (5,670 k-points) on 16 vCPUs (AMD EPYC).", "r²SCAN single point (6 atoms, 1,152 k-points, spin-polarised): 34 s on 16 vCPUs (AMD EPYC).", "Together these used 52 vCPU-minutes."]}}